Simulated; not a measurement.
{"formula": "Cs3Sn2Br5Cl2", "space_group": "I4/mmm", "property": "Mössbauer parameters", "of": {"nucleus": "119Sn"}, "method": {"name": "r²SCAN+rVV10", "program": "dft", "known_error": "In our tests its isomer shifts missed 27 measured ones by 0.12 mm/s on average, and its splittings were typically a quarter off, and too large for tin(II)."}, "notes": ["The parameters are for atoms at rest. Velocities are for the γ ray of 23.87 keV. The splitting has the sign of eQVzz, for the excited level's tabulated quadrupole moment Q of −132 mb (Stone, IAEA, INDC(NDS)-0833, 2021).", "The isomer shift is against CaSnO₃ or SnO₂, from the density at the nucleus by a straight line that is fitted to the measured shifts of 27 sites. How well it ranks similar crystals hasn't been tested.", "Spin–orbit coupling is left out, which can move the gradients at and beside Sn. In our tests it moved some heavy elements' by next to nothing, and Bi's in Bi₂Se₃ by over half.", "The remaining notes are on the crystal's structure and ground state.", "With spin–orbit coupling a gap in r²SCAN+rVV10 is usually too narrow, so it needn't be nearer the real one than the gap without."], "caution": "The crystal's structure or ground state is in some doubt; see the notes after the results.", "values": {"sites": {"Sn": {"isomer_shift_mm_per_s": 4.07, "quadrupole_splitting_mm_per_s": 0.01, "Vzz_1e21_V_per_m2": -0.079, "asymmetry": 0, "Vzz_axis": "along c (along its bonds to Br and Cl)"}}}, "structure": {"cell": {"a": 5.774, "c": 28.54}, "sites": [["Cs", "2a", 0, 0, 0], ["Cs", "4e", 0, 0, 0.1827], ["Sn", "4e", 0, 0, 0.3962], ["Br", "2b", 0, 0, 0.5], ["Br", "8g", 0, 0.5, 0.0994], ["Cl", "4e", 0, 0, 0.3008]], "relaxed_in": "r²SCAN+rVV10", "starting_structure": "a calculated one from the Alexandria database"}, "ground_state": {"method": "r²SCAN+rVV10", "program": "dft", "energy_above_hull_meV_per_atom": 28, "magnetic_order": "none"}, "notes_on_the_results": {"notes": ["By Löwdin's projections, Sn's valence shell holds 1.90 s and 1.53 p electrons, of which the p orbital along the axis of Vzz holds 0.50 electrons, and the two across it 0.51 each on average. These counts move charge from anions to cations, so they compare only between sites with like neighbours, and to about 0.03 electron. In our tests an imbalance of under 0.2 electron followed the gradient poorly. In a few test crystals an s electron was worth about +3.6 mm/s of shift, and a p electron −0.4.", "The remaining notes are on the crystal's structure and ground state.", "At its size, the gap in r²SCAN+rVV10 is typically 20 to 40% too narrow, by our tests, and can be under half the real one."]}, "run_times": {"this_property": ["r²SCAN+rVV10 single point with electric field gradients (12 atoms, 100 k-points): 23 s on 4 vCPUs (Intel Xeon).", "r²SCAN+rVV10 single point (12 atoms, 100 k-points): 27 s on 4 vCPUs (Intel Xeon).", "Together these used 3.3 vCPU-minutes."]}}